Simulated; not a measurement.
{"formula": "Ca2GaBiAs", "space_group": "P2_1/m", "property": "plasma frequency and Fermi velocity", "method": {"name": "r²SCAN+rVV10", "program": "The DFT code and BoltzTraP2 26.3.1", "known_error": "In our tests on 28 metals, its plasma frequencies missed the measured ones by 13% in the median and were mostly too high, most of all in the magnets Fe and FeSn, at 1.7 and 2.6 times the measured."}, "notes": ["BoltzTraP2 interpolated the bands from 198 irreducible k-points. The sums over the Fermi surface are at 300 K, without spin–orbit coupling. The plasma frequency is Drude's, unscreened. All electrons are taken to have one mean free path λ, which isn't calculated. Correlations that make electrons heavier are left out."], "structure": {"cell": {"a": 7.185, "b": 4.336, "c": 9.463, "beta": 106.24}, "sites": [["Ca", "2e", 0.2302, 0.25, 0.4894], ["Ca", "2e", 0.2329, 0.25, 0.8954], ["Ga", "2e", 0.4931, 0.25, 0.2865], ["Bi", "2e", 0.7362, 0.25, 0.8263], ["As", "2e", 0.8344, 0.25, 0.3137]], "relaxed_in": "r²SCAN+rVV10", "starting_structure": "a calculated one from the Alexandria database"}, "values": {"plasma_frequency_eV": 2.21, "rms_fermi_velocity_1e5_m_per_s": 3.49, "resistivity_times_mean_free_path_1e-16_ohm_m2": 38.2, "lowest_plasma_frequency_eV": 1.42, "highest_plasma_frequency_eV": 3.02, "resistivity_times_mean_free_path_along_best_axis_1e-16_ohm_m2": 22.5, "resistivity_times_mean_free_path_along_worst_axis_1e-16_ohm_m2": 81.4}, "ground_state": {"method": "r²SCAN+rVV10", "program": "dft", "energy_above_hull_meV_per_atom": 117, "magnetic_order": "none"}, "notes_on_the_results": {"notes": ["The plasma frequency is 3.02 eV along b, 1.87 at 8° from the normal to the bc plane and 1.42 at 8° from c, with a root mean square of 2.21. On their own k-mesh, these sums have 0.43 states per eV and atom at the Fermi level.", "The resistivity times λ is 22.5 × 10⁻¹⁶ Ω m² along b, 46.0 at 22° from the normal to the bc plane and 81.4 at 9° from [10−1], with a harmonic mean of 38.2."]}, "run_times": {"this_property": ["r²SCAN+rVV10 single point with band energies, 3 runs (10 atoms, 168 k-points): from 8 s (bands at 198 k-points) to 49 s (bands at 320 k-points) on 16 vCPUs, summing to 79 s.", "BoltzTraP2, band interpolation and Boltzmann transport, 2 runs (10 atoms, 3 bands): 2 s (80 irreducible k-points) and 2 s (198 irreducible k-points) on 4 vCPUs (AMD EPYC).", "Together these used 21 vCPU-minutes."]}}